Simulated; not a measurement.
{"formula": "Na4Sc3AlS8", "space_group": "R-3m", "property": "Bader charges", "method": {"name": "r²SCAN, with Bader's analysis of the density", "program": "our DFT code", "known_error": "In our tests on over 100 crystals, our DFT code's and VASP's mean charges of an element differed by 0.01 e in the median, and by about 0.3 e at most, in perchlorates, where our DFT code's match a calculation with all the electrons."}, "notes": ["Sites are numbered by element in the order of the structure's list, and are given only where an element's atoms differ by 0.05 e or more.", "A Bader charge is not an oxidation state: in a salt it's usually smaller, and in an alloy it also counts how the atoms share the space.", "Our own script averages the atoms' charges, and gives any maximum of the density on a bond between two like atoms of a non-metal or metalloid to those atoms.", "The remaining notes are on the crystal's structure and ground state.", "The gap in r²SCAN is typically 20 to 30% too narrow, by our tests."], "structure": {"cell": {"a": 7.431, "c": 19.677}, "sites": [["Na", "3a", 0, 0, 0], ["Na", "9e", 0.5, 0, 0], ["Sc", "9d", 0.5, 0, 0.5], ["Al", "3b", 0, 0, 0.5], ["S", "6c", 0, 0, 0.2394], ["S", "18h", 0.1602, 0.8398, 0.5706]], "relaxed_in": "r²SCAN", "starting_structure": "a calculated one from the Alexandria database"}, "values": {"mean_charges_e": {"Na": 0.86, "Sc": 1.89, "Al": 2.35, "S": -1.43}, "charges_of_unlike_sites_e": {"S1": -1.37, "S2": -1.45}, "mean_basin_volumes_Å3": {"Na": 9.0, "Sc": 10.0, "Al": 5.1, "S": 30.3}}, "ground_state": {"method": "r²SCAN", "program": "our DFT code", "energy_above_hull_meV_per_atom": 31, "magnetic_order": "none"}, "run_times": {"this_property": ["Our DFT code, r²SCAN single point with Bader charges (16 atoms, 5×5×5 k-mesh): 18 s on 4 vCPUs (Intel Xeon)."]}}